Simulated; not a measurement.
{"material": "amorphous Al₄₈Hf₂₆Mg₂₁Si₅ oxynitride with 43% N", "family": "amorphous high-κ oxides", "design": {"base": "Al", "second": "Hf", "second_percent": 26, "third": "Si", "third_percent": 5, "fourth": "Mg", "fourth_percent": 21, "nitrogen": 43}, "nominal_atomic_percent": {"Al": 21.09, "Hf": 11.42, "Mg": 9.23, "N": 24.1, "O": 31.95, "Si": 2.2}, "method": "One cell of this glass, which learned potentials quenched from the melt and DFT then relaxed. One cell's values scatter about the glass's. Springs kept the hot anions from pairing. So fast a quench leaves more disorder than a real glass has, and the composition may really crystallise or unmix. VASP then calculated the cells in r²SCAN+rVV10 at one k-point, without spin. A cell counts as relaxed if no force is over 0.15 eV/Å. A learned potential proposes how the ions follow a strain or a field, and directions in which it slides are pinned. That can leave one cell's modulus a fifth too high. The moduli are Voigt's averages, an upper bound. Neighbours are counted within 1.32 times the cation's usual distance to its three nearest anions, and their means are over the cations. The mean bond length averages each kind of bond's median. The formation energy is from the elements' crystals and molecules, whose runs had their own cutoff and k-meshes, with no correction. The electrons' responses are plain r²SCAN's. The spectrum is of independent electrons on a finer mesh, with the empty bands raised by HSE06's shift. Tauc's line is fitted where α is 30,000 to 200,000 per cm, and no gap is given where it ends well below the cells' lowest transitions. The index is at 633 nm, from ε∞ in a finite field, with that spectrum's dispersion.", "check_against_measurements": {"summary": "Against measurements on dense films and bulk glasses of oxides and oxynitrides, this method's mean error, and its root-mean-square error in a change, were: density 1% low and 5% (45 cases); Young's modulus 18% low and 21% (29 cases); index 1% high and 3% (34 cases); dielectric constant κ 3% low and 37% (76 cases); Tauc gap 13% low and 23% (31 cases, and 1 with no value). Over amorphous materials of all sorts, they were 1% high and 2% for 50 bond lengths, and 1% high and 13% for 53 coordination numbers. No formation energy or thermal conductivity was compared.", "properties": {"density": {"bar": "met", "least_change_taken_as_resolved": "12%"}, "Young's modulus": {"bar": "missed, with an error in a change of 21% (23% among films), against a bar of 11% and 64% for predicting no change", "least_change_taken_as_resolved": "26%"}, "refractive index": {"bar": "missed, with an error in a change of 4.1% among films, against a bar of 3.5% and 19% for predicting no change", "least_change_taken_as_resolved": "7%"}, "dielectric constant κ": {"bar": "missed, with an error in a change of 37% (45% among films), against a bar of 15% and 90% for predicting no change", "least_change_taken_as_resolved": "57%"}, "Tauc gap": {"bar": "missed, with an error in a change of 23%, against a bar of 9% and 39% for predicting no change", "least_change_taken_as_resolved": "26%"}, "mean bond length": {"bar": "missed, with an error in a change of 2.7% among films, against a bar of 2% and 22% for predicting no change", "least_change_taken_as_resolved": "4%"}, "mean coordination number": {"bar": "missed, with an error in a change of 13% (15% among films), against a bar of 10% and 69% for predicting no change", "least_change_taken_as_resolved": "17%"}}}, "atoms_in_the_cell": {"Al": 21, "Hf": 12, "Mg": 10, "N": 25, "O": 32, "Si": 2}, "density_g_per_cm3": 5.181, "youngs_modulus_gpa": 163.094, "mean_coordination": 4.533, "mean_bond_length_angstrom": 1.958, "formation_energy_ev_per_atom": -2.405, "bulk_modulus_gpa": 139.7, "shear_modulus_gpa": 62.468, "failures": [], "structure_from_the_learned_potential": {"cubic_cell_side_angstrom": 10.758, "positions_angstrom": {"Al": [[10.51, 1.467, 0.077], [0.888, 3.949, 6.009], [1.2, 2.915, 2.557], [6.215, 6.841, 7.346], [9.597, 7.608, 1.935], [0.401, 6.783, 6.175], [1.871, 7.815, 1.713], [2.941, 2.545, 7.685], [5.802, 0.777, 1.168], [0.349, 5.606, 3.525], [8.185, 4.97, 2.886], [8.284, 3.279, 8.916], [0.556, 9.998, 1.006], [1.97, 4.939, 8.945], [5.233, 1.782, 5.786], [8.99, 1.363, 2.156], [6.858, 2.463, 3.763], [0.552, 7.414, 10.016], [3.066, 7.055, 4.3], [4.905, 6.686, 0.143], [7.595, 0.719, 6.567]], "Hf": [[6.118, 3.545, 0.77], [8.021, 7.394, 4.769], [10.157, 9.942, 4.694], [9.918, 4.395, 0.516], [3.077, 7.725, 7.523], [10.31, 1.345, 7.813], [5.705, 9.556, 8.725], [9.355, 9.039, 7.829], [1.897, 10.328, 8.958], [4.908, 4.597, 8.369], [3.046, 10.608, 3.33], [7.921, 6.979, 9.794]], "Mg": [[6.063, 1.592, 8.734], [2.268, 0.316, 6.069], [2.852, 2.465, 0.148], [3.102, 5.404, 1.845], [8.178, 9.82, 0.01], [5.155, 9.533, 5.681], [5.633, 8.617, 2.883], [3.94, 9.283, 0.691], [9.874, 2.686, 4.519], [3.198, 3.431, 4.32]], "N": [[5.573, 5.285, 6.555], [9.651, 0.084, 0.979], [3.089, 3.532, 9.174], [8.78, 4.984, 9.262], [1.665, 1.256, 7.745], [7.084, 1.832, 2.006], [10.358, 2.658, 1.589], [0.633, 5.282, 7.393], [5.327, 3.289, 4.486], [6.005, 0.121, 7.278], [9.212, 10.702, 6.468], [9.834, 2.51, 9.535], [0.611, 5.471, 10.069], [5.959, 6.265, 9.309], [6.919, 5.815, 3.963], [0.265, 8.146, 0.865], [0.883, 3.903, 4.102], [7.635, 8.853, 9.015], [10.56, 10.261, 8.924], [2.217, 9.632, 1.775], [9.347, 8.482, 3.541], [9.789, 5.721, 2.213], [9.898, 7.266, 8.824], [1.833, 6.604, 3.045], [5.011, 8.194, 7.295]], "O": [[8.309, 3.462, 3.784], [3.17, 7.085, 0.643], [4.892, 10.43, 2.187], [6.491, 3.362, 9.539], [2.565, 3.414, 6.196], [3.351, 5.976, 8.551], [4.052, 0.567, 5.196], [10.146, 6.072, 4.965], [6.616, 8.768, 4.56], [2.635, 9.614, 7.176], [4.922, 5.103, 1.004], [6.859, 1.303, 5.089], [5.517, 8.105, 0.951], [3.905, 8.623, 4.091], [7.832, 7.277, 6.763], [9.551, 0.916, 3.769], [2.178, 3.798, 1.416], [4.719, 2.08, 0.63], [3.895, 10.035, 9.668], [1.444, 0.822, 0.002], [1.371, 10.335, 4.539], [4.117, 5.587, 4.163], [8.259, 7.814, 0.791], [2.482, 1.78, 3.128], [6.475, 0.204, 10.373], [1.85, 8.172, 9.117], [2.181, 6.999, 5.855], [7.851, 4.484, 1.142], [10.394, 2.774, 6.354], [7.877, 2.083, 7.704], [10.542, 8.412, 6.244], [4.763, 2.5, 7.401]], "Si": [[5.581, 5.008, 4.821], [10.249, 5.607, 8.67]]}}, "structure_relaxed_by_dft": {"cubic_cell_side_angstrom": 10.744, "positions_angstrom": {"Al": [[10.492, 1.46, 0.089], [0.896, 3.944, 6.007], [1.194, 2.911, 2.558], [6.197, 6.825, 7.331], [9.588, 7.585, 1.927], [0.393, 6.774, 6.152], [1.872, 7.8, 1.7], [2.939, 2.542, 7.682], [5.794, 0.771, 1.173], [0.339, 5.598, 3.514], [8.183, 4.956, 2.862], [8.261, 3.29, 8.906], [0.547, 9.975, 1.019], [1.972, 4.939, 8.932], [5.23, 1.772, 5.785], [8.977, 1.356, 2.161], [6.848, 2.456, 3.757], [0.549, 7.408, 10.0], [3.059, 7.046, 4.29], [4.908, 6.665, 0.147], [7.586, 0.714, 6.556]], "Hf": [[6.109, 3.531, 0.768], [8.048, 7.36, 4.775], [10.146, 9.928, 4.679], [9.911, 4.352, 0.484], [3.05, 7.729, 7.512], [10.264, 1.356, 7.82], [5.697, 9.547, 8.706], [9.331, 9.034, 7.818], [1.885, 10.332, 8.962], [4.898, 4.584, 8.345], [3.05, 10.592, 3.322], [7.899, 6.968, 9.775]], "Mg": [[6.056, 1.584, 8.732], [2.257, 0.324, 6.056], [2.845, 2.458, 0.16], [3.102, 5.397, 1.84], [8.165, 9.795, 0.024], [5.156, 9.513, 5.675], [5.65, 8.587, 2.893], [3.946, 9.26, 0.698], [9.855, 2.695, 4.524], [3.2, 3.428, 4.318]], "N": [[5.579, 5.263, 6.535], [9.636, 0.077, 0.991], [3.096, 3.532, 9.171], [8.759, 4.992, 9.217], [1.644, 1.269, 7.74], [7.076, 1.831, 2.002], [10.342, 2.643, 1.603], [0.634, 5.286, 7.375], [5.319, 3.284, 4.47], [5.99, 0.13, 7.259], [9.209, 10.697, 6.461], [9.816, 2.546, 9.567], [0.605, 5.471, 10.044], [5.939, 6.257, 9.294], [6.917, 5.812, 3.942], [0.264, 8.134, 0.863], [0.884, 3.9, 4.106], [7.617, 8.847, 9.008], [10.53, 10.275, 8.93], [2.218, 9.618, 1.764], [9.347, 8.471, 3.525], [9.781, 5.7, 2.194], [9.884, 7.272, 8.811], [1.824, 6.597, 3.037], [4.993, 8.181, 7.281]], "O": [[8.291, 3.464, 3.785], [3.18, 7.075, 0.644], [4.895, 10.404, 2.194], [6.478, 3.354, 9.524], [2.572, 3.414, 6.194], [3.345, 5.969, 8.507], [4.045, 0.566, 5.183], [10.103, 6.067, 4.948], [6.63, 8.738, 4.58], [2.621, 9.619, 7.172], [4.913, 5.082, 1.012], [6.854, 1.306, 5.085], [5.529, 8.084, 0.955], [3.907, 8.61, 4.083], [7.828, 7.252, 6.771], [9.548, 0.922, 3.777], [2.151, 3.805, 1.406], [4.707, 2.071, 0.641], [3.897, 10.03, 9.66], [1.442, 0.828, 0.005], [1.368, 10.319, 4.522], [4.118, 5.592, 4.153], [8.259, 7.796, 0.78], [2.478, 1.776, 3.115], [6.469, 0.208, 10.361], [1.849, 8.184, 9.125], [2.169, 6.999, 5.838], [7.854, 4.456, 1.119], [10.38, 2.782, 6.359], [7.895, 2.057, 7.717], [10.499, 8.394, 6.213], [4.762, 2.506, 7.393]], "Si": [[5.583, 5.001, 4.803], [10.231, 5.611, 8.646]]}}, "run_times": ["melt and quench on the learned potential PET-MAD-S 1.6 (with VASP's single points, to correct its pressure), 6 runs (98 to 102 atoms): 8,183 to 12,867 s each on 4 vCPUs (AMD EPYC).", "r²SCAN+rVV10 relaxation in VASP, 6 runs (98 to 102 atoms): 226 to 535 s each on 16 vCPUs (AMD EPYC, Intel Xeon).", "r²SCAN response to a field in VASP, 4 runs (98 to 100 atoms): 552 to 1,668 s each on 16 vCPUs (AMD EPYC, Intel Xeon).", "r²SCAN+rVV10 force constants in VASP, 4 runs (98 to 100 atoms): 471 to 592 s each on 16 vCPUs (AMD EPYC).", "r²SCAN+rVV10 elastic constants in VASP, 6 runs (98 to 102 atoms): 553 to 1,174 s each on 16 vCPUs (AMD EPYC, Intel Xeon).", "HSE06 levels in VASP, 4 runs (98 to 100 atoms): 92 to 380 s each on 16 vCPUs (AMD EPYC).", "r²SCAN optical spectrum in VASP, 4 runs (98 to 100 atoms): 414 to 504 s each on 16 vCPUs (AMD EPYC, Intel Xeon)."]}